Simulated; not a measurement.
{"material": "amorphous Mg₀.₆Sc₀.₄O₁.₂ on monolayer MoTe₂", "family": "amorphous insulators on monolayer channels", "design": {"channel": "MoTe2", "host": "Mg", "guest": "Sc", "share": 0.4, "nitrogen": 0}, "what": "one periodic stack of amorphous Mg₀.₆Sc₀.₄O₁.₂ and monolayer MoTe₂, with two interfaces", "formula": "Mg45Mo12Sc30H8O94Te24", "method": "A stack is periodic, with one perfect trigonal prismatic sheet of 12 formula units between the two faces of a film of the insulator. The film was melted and quenched alone by the learned potential PET-MAD, with every mass set to 25 u, and four hydrogens on each face, which extra anions balance (two H₂O in an oxide). Restraints kept it within 21 Å, the anions apart, and each hydrogen on an anion near its face. That potential, with D3's dispersion, laid the sheet on the film and set the stack's height. Then r²SCAN+rVV10 relaxed its atoms for up to about eight steps at Γ, and r²SCAN at one other k-point lined up the sheet and the film's middle by the potentials at their atoms. The insulator's edges are medians over 6 cells of the glass alone, which PET-MAD quenched and r²SCAN relaxed. They are from PBE0 with 1/ε∞ of exact exchange, in one snapshot of PET-MAD's zero-point and 300 K vibrations. The sheet is cut from the 2H crystal, as r²SCAN+rVV10 relaxes that. Its edges are the free sheet's in HSE06, each moved as spin–orbit coupling moves r²SCAN's. The code is our DFT code, but for the crystal, the spin–orbit shifts and the glass's ε∞, which are VASP's.", "check_against_measurements": {"summary": "This method failed its check, against 20 barriers for holes by photoemission on MoS₂ and WS₂ of one or more layers. A change of insulator was 1.31 eV off (root mean square), where 0.5 was allowed and predicting no change gives 1.28. The values were 1.0 eV off, and the worst, one each of TiO₂ and ZnO, 2.5 eV. Three changes of channel on silica were 0.95 eV off, against 0.57. Six conduction edges by internal photoemission were from 0.4 eV too low to 1.4 eV too high. These figures are from before hydrogen was tethered to the anions in the melt. The channel's gap, which the barrier for electrons subtracts, is unchecked, as are the density, the permittivity and the bonds.", "properties": {}}, "caveats": ["The barriers rest on the dipoles of the film's faces, which the potential and the assumed amount of hydrogen set, and the standard errors leave that out. The potential feels no long-range field, and nothing keeps a film unpolarised. So a stack's barriers are for the film's middle, between faces whose own can differ by 2 eV. An insulator that is grown on a sheet may meet it quite differently, and its screening of the sheet's gap isn't included.", "A stack has a gap if r²SCAN gives it over 0.3 eV at its one k-point. The others are averaged in, and the mean is unsound if they are the majority.", "By our own rule, a cell is partly crystallised if its cations' strongest Bragg peak is over half a perfect crystal's. Glassy ones have 0.15 to 0.4 of it, and some lie between.", "The hybrid's gaps of these glasses can miss those of real films by about 2 eV either way. Silica's is 9.9 eV against a measured 8.9 (Afanas'ev and Stesmans, 2000).", "The quick quench leaves defects in some films, such as molecules of water, or silicon with under four anions."], "this_stack": {"electron_barrier_ev": 2.587, "hole_barrier_ev": 1.91, "r2scan_gap_at_one_k_point_ev": 1.469}, "mean_of_all_stacks": {"electron_barrier_ev": 2.677, "hole_barrier_ev": 1.82, "percent_with_a_gap": 100.0}, "partly_crystallised": false, "strongest_bragg_peak_of_the_cations": 0.281, "closest_pair_across_without_hydrogen": {"atoms": "Te–O", "angstrom": 2.87}, "hydrogens_on_no_anion": 0, "oxygens_with_two_or_more_hydrogens": 0, "quench_ps": 15.3, "structure_from_learned_potential": {"lattice_angstrom": [[12.271, 0.0, 0.0], [-6.135, 10.627, 0.0], [0.0, 0.0, 25.133]], "sites_fractional": [["Mo", 0.1688, 0.6846, 0.067], ["Te", 0.8333, 0.3526, 0.9942], ["Te", 0.8357, 0.3503, 0.1366], ["Mo", 0.3362, 0.0174, 0.0672], ["Te", 0.002, 0.6839, 0.9955], ["Te", 0.0028, 0.6847, 0.1388], ["Mo", 0.1687, 0.1866, 0.0671], ["Te", 0.8344, 0.8503, 0.9959], ["Te", 0.8373, 0.8559, 0.1382], ["Mo", 0.3356, 0.5176, 0.0686], ["Te", 0.003, 0.185, 0.994], ["Te", 0.0003, 0.19, 0.1353], ["Mo", 0.5014, 0.8514, 0.0674], ["Te", 0.1722, 0.5189, 0.9955], ["Te", 0.1657, 0.5165, 0.1382], ["Mo", 0.5015, 0.3522, 0.0682], ["Te", 0.1684, 0.0174, 0.9964], ["Te", 0.1695, 0.0186, 0.1371], ["Mo", 0.6693, 0.6866, 0.069], ["Te", 0.3366, 0.3533, 0.9964], ["Te", 0.3342, 0.3502, 0.1399], ["Mo", 0.8352, 0.0199, 0.066], ["Te", 0.5024, 0.6838, 0.9971], ["Te", 0.5014, 0.6858, 0.1401], ["Mo", 0.6679, 0.1844, 0.0661], ["Te", 0.3353, 0.851, 0.9955], ["Te", 0.3345, 0.8507, 0.139], ["Mo", 0.836, 0.5191, 0.0674], ["Te", 0.5005, 0.1857, 0.9958], ["Te", 0.5024, 0.1847, 0.1386], ["Mo", 0.0015, 0.8501, 0.0669], ["Te", 0.6694, 0.5211, 0.9979], ["Te", 0.6689, 0.5187, 0.1396], ["Mo", 0.0014, 0.3536, 0.0643], ["Te", 0.6672, 0.017, 0.9949], ["Te", 0.6687, 0.0188, 0.1382], ["Mg", 0.3422, 0.4846, 0.7701], ["Sc", 0.2588, 0.0126, 0.6481], ["O", 0.3458, 0.5564, 0.4791], ["O", 0.6822, 0.432, 0.4316], ["Mg", 0.5765, 0.462, 0.742], ["O", 0.8229, 0.0933, 0.5262], ["O", 0.7754, 0.0443, 0.2868], ["O", 0.7514, 0.3745, 0.6834], ["Mg", 0.4861, 0.9841, 0.6433], ["O", 0.1554, 0.3141, 0.4401], ["Mg", 0.0206, 0.3752, 0.3325], ["Sc", 0.124, 0.1954, 0.8373], ["Mg", 0.2015, 0.4027, 0.5104], ["Sc", 0.4544, 0.7014, 0.5722], ["O", 0.3034, 0.8814, 0.6698], ["Sc", 0.2939, 0.7012, 0.4765], ["O", 0.4427, 0.6325, 0.7149], ["Sc", 0.8963, 0.2505, 0.572], ["O", 0.0187, 0.2715, 0.8493], ["O", 0.1681, 0.6055, 0.8729], ["Mg", 0.409, 0.3684, 0.347], ["Sc", 0.5835, 0.9624, 0.7874], ["Mg", 0.5861, 0.9362, 0.2966], ["Mg", 0.8412, 0.0588, 0.6656], ["O", 0.6911, 0.8803, 0.7328], ["O", 0.5873, 0.102, 0.2741], ["Mg", 0.9509, 0.7192, 0.5424], ["O", 0.9504, 0.612, 0.713], ["O", 0.8169, 0.3117, 0.4798], ["Mg", 0.314, 0.9294, 0.7529], ["O", 0.2663, 0.3084, 0.789], ["O", 0.3059, 0.3541, 0.2839], ["O", 0.4863, 0.284, 0.7723], ["O", 0.6765, 0.6446, 0.7063], ["Mg", 0.3063, 0.5069, 0.3002], ["Mg", 0.646, 0.9837, 0.5442], ["Sc", 0.6436, 0.7762, 0.6636], ["O", 0.4352, 0.3865, 0.6908], ["O", 0.1293, 0.0361, 0.4124], ["Sc", 0.8218, 0.3878, 0.4072], ["O", 0.0091, 0.4204, 0.6681], ["Mg", 0.4425, 0.0875, 0.3195], ["O", 0.5884, 0.8081, 0.523], ["O", 0.4835, 0.7795, 0.8081], ["O", 0.8035, 0.9023, 0.6245], ["O", 0.8689, 0.84, 0.5207], ["O", 0.9894, 0.1681, 0.6113], ["Sc", 0.0179, 0.6814, 0.4282], ["O", 0.8899, 0.575, 0.4896], ["O", 0.5098, 0.8255, 0.6306], ["O", 0.7561, 0.7462, 0.81], ["Mg", 0.8514, 0.2812, 0.7009], ["Mg", 0.0487, 0.8961, 0.3553], ["Sc", 0.1814, 0.2197, 0.5983], ["O", 0.0541, 0.2245, 0.3232], ["O", 0.7681, 0.0263, 0.8239], ["Mg", 0.5283, 0.2559, 0.4142], ["O", 0.0896, 0.8406, 0.4867], ["O", 0.3489, 0.8851, 0.4699], ["O", 0.7041, 0.5613, 0.3265], ["O", 0.4188, 0.9039, 0.3254], ["O", 0.9589, 0.4208, 0.778], ["Sc", 0.2122, 0.767, 0.605], ["Mg", 0.5208, 0.6917, 0.3776], ["O", 0.3095, 0.0952, 0.4929], ["O", 0.8213, 0.3827, 0.5771], ["Mg", 0.9906, 0.5005, 0.5184], ["O", 0.0957, 0.0928, 0.5297], ["Mg", 0.2462, 0.4894, 0.4079], ["Mg", 0.6682, 0.5713, 0.8424], ["Mg", 0.9167, 0.0116, 0.5576], ["O", 0.2857, 0.6804, 0.5574], ["O", 0.5968, 0.0293, 0.4751], ["O", 0.227, 0.3988, 0.6288], ["O", 0.253, 0.0419, 0.7291], ["Sc", 0.7769, 0.1283, 0.4488], ["Mg", 0.3145, 0.2311, 0.7328], ["Sc", 0.1734, 0.1788, 0.2879], ["O", 0.9061, 0.9061, 0.3158], ["Mg", 0.7433, 0.6021, 0.4024], ["Mg", 0.0802, 0.445, 0.8338], ["Sc", 0.4551, 0.0492, 0.5165], ["O", 0.5343, 0.6171, 0.6116], ["Sc", 0.6909, 0.7318, 0.5008], ["O", 0.6832, 0.2753, 0.3608], ["Mg", 0.6433, 0.3763, 0.311], ["O", 0.9035, 0.3039, 0.2732], ["O", 0.277, 0.2084, 0.8798], ["Sc", 0.4882, 0.9457, 0.4082], ["O", 0.3193, 0.1719, 0.6019], ["O", 0.4011, 0.3195, 0.4257], ["O", 0.5661, 0.4207, 0.8843], ["O", 0.7829, 0.4304, 0.2583], ["Mg", 0.7491, 0.1791, 0.3246], ["O", 0.6377, 0.7956, 0.3222], ["O", 0.5501, 0.2391, 0.4974], ["O", 0.9255, 0.1762, 0.7249], ["O", 0.5856, 0.3639, 0.5897], ["Mg", 0.0823, 0.0223, 0.7318], ["O", 0.0431, 0.0972, 0.2318], ["O", 0.5068, 0.5271, 0.803], ["O", 0.6116, 0.5459, 0.5184], ["Mg", 0.4643, 0.2823, 0.6452], ["O", 0.9326, 0.5474, 0.3668], ["O", 0.0874, 0.8929, 0.6113], ["O", 0.4633, 0.0275, 0.8029], ["Sc", 0.5465, 0.1685, 0.7511], ["Sc", 0.4666, 0.4868, 0.462], ["O", 0.1199, 0.5922, 0.4572], ["O", 0.8802, 0.0297, 0.4234], ["O", 0.4687, 0.2594, 0.324], ["O", 0.0404, 0.624, 0.5837], ["O", 0.2145, 0.5266, 0.7805], ["O", 0.1797, 0.5246, 0.3436], ["Mg", 0.2997, 0.6913, 0.8205], ["Mg", 0.6442, 0.5462, 0.5964], ["O", 0.3403, 0.6714, 0.2737], ["O", 0.1642, 0.8094, 0.3767], ["O", 0.3902, 0.7403, 0.4009], ["Mg", 0.3956, 0.5019, 0.6581], ["O", 0.9308, 0.8641, 0.717], ["Sc", 0.2472, 0.959, 0.4332], ["O", 0.2245, 0.6406, 0.6622], ["Sc", 0.2731, 0.7334, 0.3408], ["Mg", 0.8793, 0.2108, 0.7968], ["O", 0.3122, 0.9469, 0.5738], ["O", 0.2448, 0.7499, 0.761], ["Mg", 0.9153, 0.8252, 0.64], ["O", 0.8947, 0.263, 0.3869], ["O", 0.5076, 0.9497, 0.718], ["Sc", 0.7117, 0.4026, 0.5101], ["O", 0.1604, 0.1694, 0.6806], ["O", 0.623, 0.6598, 0.4289], ["O", 0.0622, 0.3993, 0.5472], ["Mg", 0.4209, 0.3328, 0.8352], ["Mg", 0.7568, 0.7299, 0.2978], ["Sc", 0.8937, 0.527, 0.6389], ["O", 0.1577, 0.0009, 0.2941], ["O", 0.0221, 0.0406, 0.8004], ["O", 0.725, 0.2168, 0.7667], ["O", 0.6635, 0.0194, 0.3762], ["O", 0.3999, 0.5156, 0.3704], ["O", 0.4992, 0.1525, 0.669], ["Mg", 0.1416, 0.4995, 0.6127], ["Mg", 0.8746, 0.589, 0.3004], ["O", 0.4231, 0.0681, 0.3987], ["O", 0.8296, 0.6464, 0.6085], ["Sc", 0.7914, 0.9568, 0.3507], ["O", 0.7365, 0.5188, 0.7851], ["Sc", 0.5875, 0.7096, 0.7747], ["O", 0.9115, 0.7646, 0.4047], ["Sc", 0.8372, 0.6868, 0.7454], ["O", 0.572, 0.0749, 0.5784], ["Mg", 0.8072, 0.4224, 0.7612], ["Mg", 0.4277, 0.2646, 0.5383], ["O", 0.3148, 0.3337, 0.5255], ["Sc", 0.6669, 0.2495, 0.6202], ["Sc", 0.3757, 0.7588, 0.705], ["Mg", 0.9713, 0.9177, 0.4556], ["Mg", 0.0144, 0.1937, 0.3982], ["Sc", 0.2247, 0.1941, 0.4638], ["Mg", 0.1735, 0.9785, 0.5423], ["O", 0.904, 0.7318, 0.2575], ["Mg", 0.8451, 0.929, 0.7825], ["Sc", 0.0951, 0.5657, 0.7298], ["Mg", 0.9364, 0.1611, 0.2592], ["Sc", 0.0062, 0.9186, 0.2492], ["Mg", 0.077, 0.2777, 0.6808], ["O", 0.7762, 0.1706, 0.6378], ["H", 0.3817, 0.7169, 0.2421], ["H", 0.6098, 0.1383, 0.2392], ["H", 0.8684, 0.3518, 0.2566], ["H", 0.7668, 0.4533, 0.2237], ["H", 0.1419, 0.6368, 0.9021], ["H", 0.777, 0.0255, 0.8619], ["H", 0.2814, 0.1527, 0.9054], ["H", 0.5965, 0.3711, 0.9013]]}, "structure_after_r2scan": {"lattice_angstrom": [[12.271, 0.0, 0.0], [-6.135, 10.627, 0.0], [0.0, 0.0, 25.133]], "sites_fractional": [["Mo", 0.2256, 0.7264, 0.0643], ["Te", 0.8897, 0.3924, 0.9904], ["Te", 0.8928, 0.3916, 0.134], ["Mo", 0.3938, 0.0562, 0.0654], ["Te", 0.0588, 0.7254, 0.9927], ["Te", 0.058, 0.7222, 0.1369], ["Mo", 0.2242, 0.2274, 0.0652], ["Te", 0.8914, 0.8911, 0.9928], ["Te", 0.8882, 0.8918, 0.1342], ["Mo", 0.3938, 0.5574, 0.0654], ["Te", 0.0602, 0.2247, 0.9909], ["Te", 0.0576, 0.2307, 0.1348], ["Mo", 0.5566, 0.8894, 0.0644], ["Te", 0.2294, 0.5598, 0.9931], ["Te", 0.2222, 0.5554, 0.1346], ["Mo", 0.5546, 0.389, 0.064], ["Te", 0.2242, 0.0562, 0.9963], ["Te", 0.2252, 0.0584, 0.136], ["Mo", 0.7226, 0.7253, 0.0643], ["Te", 0.3898, 0.3912, 0.9927], ["Te", 0.3917, 0.3909, 0.1376], ["Mo", 0.8943, 0.061, 0.0636], ["Te", 0.5568, 0.7236, 0.9924], ["Te", 0.5576, 0.7249, 0.1372], ["Mo", 0.7243, 0.2266, 0.0631], ["Te", 0.3919, 0.8912, 0.9924], ["Te", 0.3915, 0.8894, 0.1371], ["Mo", 0.8929, 0.5589, 0.0638], ["Te", 0.5553, 0.2228, 0.9925], ["Te", 0.5592, 0.2253, 0.1361], ["Mo", 0.0556, 0.8877, 0.0654], ["Te", 0.7239, 0.5587, 0.9935], ["Te", 0.7235, 0.5573, 0.1347], ["Mo", 0.0565, 0.3913, 0.0612], ["Te", 0.7243, 0.0576, 0.9927], ["Te", 0.7256, 0.0602, 0.1347], ["Mg", 0.3319, 0.4791, 0.7723], ["Sc", 0.2515, 0.0054, 0.6483], ["O", 0.3324, 0.5472, 0.4775], ["O", 0.6715, 0.4231, 0.4322], ["Mg", 0.5667, 0.455, 0.7441], ["O", 0.8145, 0.0886, 0.5267], ["O", 0.7614, 0.0322, 0.2872], ["O", 0.7443, 0.3679, 0.6842], ["Mg", 0.4819, 0.9786, 0.6466], ["O", 0.1423, 0.304, 0.4398], ["Mg", 0.008, 0.3613, 0.3308], ["Sc", 0.1143, 0.1908, 0.8377], ["Mg", 0.1908, 0.3944, 0.5102], ["Sc", 0.4482, 0.6961, 0.5753], ["O", 0.2962, 0.8745, 0.6702], ["Sc", 0.2839, 0.6926, 0.4773], ["O", 0.4325, 0.6253, 0.7179], ["Sc", 0.8895, 0.245, 0.5735], ["O", 0.0062, 0.2638, 0.8508], ["O", 0.1479, 0.5976, 0.8735], ["Mg", 0.3941, 0.3581, 0.346], ["Sc", 0.5722, 0.9543, 0.7916], ["Mg", 0.5715, 0.9253, 0.2979], ["Mg", 0.8348, 0.0544, 0.6658], ["O", 0.6766, 0.8714, 0.7367], ["O", 0.5733, 0.0894, 0.2737], ["Mg", 0.9383, 0.7124, 0.5428], ["O", 0.9432, 0.6081, 0.7128], ["O", 0.801, 0.3008, 0.4776], ["Mg", 0.3043, 0.9209, 0.7545], ["O", 0.2559, 0.3024, 0.7894], ["O", 0.2907, 0.3449, 0.2813], ["O", 0.4768, 0.2761, 0.7745], ["O", 0.666, 0.6383, 0.7104], ["Mg", 0.2927, 0.4984, 0.2996], ["Mg", 0.6375, 0.9785, 0.5446], ["Sc", 0.6351, 0.7695, 0.6671], ["O", 0.4275, 0.3796, 0.6924], ["O", 0.1173, 0.0292, 0.4124], ["Sc", 0.8094, 0.379, 0.4052], ["O", 0.0022, 0.4119, 0.6685], ["Mg", 0.4307, 0.0781, 0.3199], ["O", 0.5772, 0.8017, 0.5246], ["O", 0.4713, 0.7712, 0.8123], ["O", 0.793, 0.896, 0.6265], ["O", 0.8568, 0.8327, 0.5213], ["O", 0.9814, 0.1626, 0.6124], ["Sc", 0.0049, 0.6741, 0.4287], ["O", 0.879, 0.5672, 0.4907], ["O", 0.5001, 0.8177, 0.635], ["O", 0.748, 0.7393, 0.8126], ["Mg", 0.8442, 0.276, 0.7021], ["Mg", 0.0361, 0.8891, 0.3558], ["Sc", 0.1727, 0.2124, 0.5999], ["O", 0.0408, 0.2101, 0.3219], ["O", 0.7585, 0.0185, 0.8264], ["Mg", 0.5166, 0.2474, 0.416], ["O", 0.0774, 0.8333, 0.4869], ["O", 0.3375, 0.8769, 0.4703], ["O", 0.6873, 0.5488, 0.3257], ["O", 0.4048, 0.8949, 0.3263], ["O", 0.9454, 0.4104, 0.777], ["Sc", 0.2053, 0.7591, 0.6057], ["Mg", 0.5049, 0.6808, 0.3772], ["O", 0.2982, 0.0871, 0.4933], ["O", 0.8136, 0.3743, 0.5772], ["Mg", 0.9842, 0.4982, 0.5198], ["O", 0.0862, 0.0865, 0.5304], ["Mg", 0.2314, 0.4796, 0.4074], ["Mg", 0.6608, 0.5646, 0.8443], ["Mg", 0.9071, 0.0046, 0.5581], ["O", 0.2789, 0.6726, 0.5587], ["O", 0.5857, 0.0216, 0.4757], ["O", 0.2205, 0.3924, 0.6296], ["O", 0.2455, 0.0348, 0.73], ["Sc", 0.7654, 0.1204, 0.4491], ["Mg", 0.306, 0.2249, 0.7339], ["Sc", 0.1613, 0.1681, 0.2848], ["O", 0.8895, 0.8923, 0.3156], ["Mg", 0.7305, 0.5922, 0.4015], ["Mg", 0.0653, 0.4367, 0.8338], ["Sc", 0.4435, 0.0402, 0.5176], ["O", 0.5271, 0.6119, 0.615], ["Sc", 0.6793, 0.7271, 0.4989], ["O", 0.6696, 0.2663, 0.3591], ["Mg", 0.6256, 0.3634, 0.3093], ["O", 0.8904, 0.2917, 0.2712], ["O", 0.2673, 0.2088, 0.8825], ["Sc", 0.4754, 0.9366, 0.409], ["O", 0.3125, 0.1669, 0.6031], ["O", 0.3904, 0.3116, 0.425], ["O", 0.5607, 0.4145, 0.8869], ["O", 0.7661, 0.4168, 0.2564], ["Mg", 0.7359, 0.1679, 0.3247], ["O", 0.6217, 0.7846, 0.322], ["O", 0.5387, 0.2297, 0.4982], ["O", 0.916, 0.1685, 0.7262], ["O", 0.579, 0.3586, 0.5896], ["Mg", 0.0734, 0.0151, 0.7327], ["O", 0.0269, 0.0853, 0.2287], ["O", 0.4963, 0.5186, 0.8058], ["O", 0.5958, 0.5446, 0.519], ["Mg", 0.4587, 0.2781, 0.6459], ["O", 0.9163, 0.5426, 0.3664], ["O", 0.0776, 0.8933, 0.6133], ["O", 0.4507, 0.0181, 0.8075], ["Sc", 0.532, 0.1558, 0.7534], ["Sc", 0.4538, 0.4789, 0.462], ["O", 0.1095, 0.5873, 0.4576], ["O", 0.8663, 0.0184, 0.4233], ["O", 0.4501, 0.2471, 0.3208], ["O", 0.0315, 0.62, 0.5847], ["O", 0.2028, 0.5187, 0.7824], ["O", 0.1639, 0.514, 0.3429], ["Mg", 0.2858, 0.6832, 0.8222], ["Mg", 0.6349, 0.5408, 0.5952], ["O", 0.3269, 0.6635, 0.274], ["O", 0.1521, 0.8021, 0.3772], ["O", 0.3771, 0.7316, 0.4011], ["Mg", 0.3879, 0.4955, 0.6605], ["O", 0.9185, 0.8577, 0.719], ["Sc", 0.2353, 0.9508, 0.4337], ["O", 0.2154, 0.6332, 0.6637], ["Sc", 0.259, 0.7246, 0.3416], ["Mg", 0.8673, 0.2012, 0.7977], ["O", 0.2984, 0.9376, 0.574], ["O", 0.2327, 0.7415, 0.7619], ["Mg", 0.9056, 0.8195, 0.6415], ["O", 0.882, 0.2527, 0.3854], ["O", 0.4949, 0.9452, 0.7222], ["Sc", 0.7045, 0.3902, 0.5099], ["O", 0.1514, 0.1632, 0.6822], ["O", 0.6093, 0.651, 0.4277], ["O", 0.0537, 0.3941, 0.5477], ["Mg", 0.4133, 0.3287, 0.837], ["Mg", 0.7373, 0.717, 0.2972], ["Sc", 0.8839, 0.5218, 0.6393], ["O", 0.1399, 0.9889, 0.2924], ["O", 0.0146, 0.0336, 0.8023], ["O", 0.7109, 0.2058, 0.769], ["O", 0.6508, 0.0097, 0.3765], ["O", 0.3841, 0.5053, 0.3687], ["O", 0.4926, 0.1477, 0.6704], ["Mg", 0.1356, 0.4926, 0.6135], ["Mg", 0.8565, 0.5774, 0.2985], ["O", 0.412, 0.0605, 0.3991], ["O", 0.8193, 0.6403, 0.6099], ["Sc", 0.7763, 0.9447, 0.3516], ["O", 0.7279, 0.5114, 0.7869], ["Sc", 0.5774, 0.7026, 0.7783], ["O", 0.898, 0.7572, 0.4055], ["Sc", 0.8283, 0.6796, 0.7471], ["O", 0.5608, 0.066, 0.5799], ["Mg", 0.7902, 0.4075, 0.7631], ["Mg", 0.4181, 0.2576, 0.5389], ["O", 0.3053, 0.3269, 0.5251], ["Sc", 0.6584, 0.2423, 0.621], ["Sc", 0.3664, 0.7521, 0.7063], ["Mg", 0.9602, 0.9099, 0.4564], ["Mg", 0.0028, 0.181, 0.3976], ["Sc", 0.2142, 0.1864, 0.4643], ["Mg", 0.1619, 0.9708, 0.543], ["O", 0.8816, 0.7179, 0.2535], ["Mg", 0.836, 0.9214, 0.7843], ["Sc", 0.0841, 0.5589, 0.7298], ["Mg", 0.9209, 0.1472, 0.2589], ["Sc", 0.986, 0.9057, 0.2491], ["Mg", 0.0688, 0.2726, 0.6827], ["O", 0.7671, 0.1637, 0.639], ["H", 0.3718, 0.7137, 0.2438], ["H", 0.6022, 0.1315, 0.2401], ["H", 0.8539, 0.3387, 0.2549], ["H", 0.7516, 0.4416, 0.2219], ["H", 0.1143, 0.6337, 0.8976], ["H", 0.7722, 0.0223, 0.8643], ["H", 0.2689, 0.1409, 0.9008], ["H", 0.5952, 0.3638, 0.8989]]}, "definitions": "The barrier for holes is the channel's valence edge less the insulator's, and that for electrons is the insulator's conduction edge less the channel's. By our own rule, the glass's valence edge passes over one filled level for every 20 anions, which in oxides usually puts it 0.2 to 0.7 eV under the highest, and with nitrogen can put it further. Its conduction edge passes over up to as many empty levels that are spread over fewer than ten atoms.", "run_times": ["r²SCAN and HSE06 on the channel in our DFT code, 2 runs (3 to 12 atoms): 17 to 235 s each on 16 vCPUs (AMD EPYC, Intel Xeon).", "melt, quench and vibrations of the glass with PET-MAD, 6 runs (121 atoms): 1,260 to 1,463 s each on 4 vCPUs (Intel Xeon).", "r²SCAN relaxation of the glass in our DFT code, 6 runs (121 atoms): 121 to 938 s each on 16 vCPUs (AMD EPYC).", "levels of the glass in our DFT code, once with HSE06 and twice with dielectric-dependent PBE0, 6 runs (121 atoms): 305 to 726 s each on 16 vCPUs (AMD EPYC, Intel Xeon).", "melt and quench of the film with PET-MAD, 16 runs (177 atoms): 2,925 to 3,679 s each on 4 vCPUs (AMD EPYC).", "relaxation of the sheet on the film with PET-MAD and D3, 16 runs (213 atoms): 441 to 1,087 s each on 4 vCPUs (AMD EPYC, Intel Xeon).", "r²SCAN+rVV10 relaxation of the stack in our DFT code, 16 runs (213 atoms): 95 to 365 s each on 16 vCPUs (AMD EPYC, Intel Xeon)."]}